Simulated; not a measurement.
{"material": "amorphous Si₀.₉P₀.₁O₁.₇₆N₀.₂ on GaN", "family": "amorphous insulators on GaN and silicon carbide", "design": {"channel": "GaN", "host": "Si", "guest": "P", "share": 0.1, "nitrogen": 0.1}, "what": "one cell of amorphous Si₀.₉P₀.₁O₁.₇₆N₀.₂", "formula": "N8O70P4Si36", "method": "Quenched from the melt with the learned potential PET-MAD, which also gave the vibrations, and relaxed with its cell in r²SCAN (our DFT code). The gap with vibrations is from one snapshot, so its difference from the gap at rest is noisy. A gap is at Γ. It passes over one filled level for every 20 anions, and up to as many empty ones that are spread over fewer than ten atoms. The optical permittivity is from r²SCAN in VASP.", "check_against_measurements": {"summary": "Barriers for holes were compared with 18 photoemission values from three groups, mostly of simple oxides on GaN. A change of insulator within one group's values was 0.63 eV off, against 1.03 eV for predicting no change, but among the metal oxides alone it was hardly better than predicting no change. Barriers for electrons failed the same check (1.6 eV off, no better than no change), and oxynitrides, the interface's own dipole and the other properties are unchecked.", "properties": {"barrier for holes": {"bar": "missed, with an error in a change of 0.63 eV, where 0.5 was allowed and predicting no change gives 1.03", "least_change_taken_as_resolved": "0.65 eV"}}, "failed": {"barrier for electrons": "an error in a change of 1.63 eV, against a bar of 0.50 and 1.60 for predicting no change"}}, "known_limit": "Against 12 measured cases on GaN and SiC, ten of this method's conduction edges were within about 0.8 eV, as often high as low. MgO's was about 3 eV too low, and that of an oxide of Al and Ti 1.5 eV too high. So a change in the barrier for electrons between insulators was no better than predicting none.", "caveats": ["By our own rule, a cell is partly crystallised if its cations' strongest Bragg peak is over half a perfect crystal's. Glassy ones have 0.15 to 0.4 of it, and some lie between.", "The hybrid's gaps of these glasses can miss those of real films by about 2 eV either way. Silica's is 9.9 eV against a measured 8.9 (Afanas'ev and Stesmans, 2000), and MgO's barriers on GaN are 2.3 eV for holes and 0.1 for electrons, against a measured 1.2 and 2.8 (Supardan and colleagues, 2019)."], "quench_ps": 13.8, "partly_crystallised": false, "density_g_cm3": 2.355, "optical_permittivity_zz": 2.327, "gap_ev": {"r2scan": 5.51, "hse06": 6.611, "dielectric_dependent_pbe0": 9.197, "dielectric_dependent_pbe0_with_vibrations": 8.613}, "cations": {"P": {"anions_around": 4.0, "median_bond_angstrom": 1.579}, "Si": {"anions_around": 4.0, "median_bond_angstrom": 1.62}}, "largest_force_left_ev_angstrom": 0.021, "structure_from_learned_potential": {"lattice_angstrom": [[11.874, 0.0, 0.0], [0.0, 11.874, 0.0], [0.0, 0.0, 11.874]], "sites_fractional": [["O", 0.5448, 0.3295, 0.4231], ["Si", 0.8857, 0.3904, 0.7206], ["O", 0.0498, 0.1439, 0.1323], ["O", 0.6622, 0.3259, 0.1321], ["Si", 0.3761, 0.7954, 0.1967], ["O", 0.0249, 0.3565, 0.1218], ["Si", 0.8041, 0.171, 0.3543], ["O", 0.4355, 0.8222, 0.3158], ["O", 0.6981, 0.9112, 0.1372], ["P", 0.8826, 0.5499, 0.0592], ["O", 0.584, 0.5416, 0.8059], ["O", 0.4528, 0.8772, 0.8861], ["N", 0.7002, 0.6007, 0.6155], ["O", 0.911, 0.7183, 0.6238], ["O", 0.2661, 0.5317, 0.5754], ["O", 0.0652, 0.9209, 0.0825], ["O", 0.1599, 0.1651, 0.3839], ["O", 0.7552, 0.107, 0.4633], ["Si", 0.9732, 0.9826, 0.5869], ["Si", 0.7796, 0.7567, 0.9276], ["O", 0.0289, 0.0989, 0.5397], ["O", 0.6497, 0.79, 0.9545], ["O", 0.5449, 0.7039, 0.4677], ["O", 0.1871, 0.5633, 0.8584], ["O", 0.472, 0.2757, 0.0325], ["Si", 0.2498, 0.444, 0.8889], ["Si", 0.3807, 0.465, 0.5465], ["O", 0.7309, 0.1514, 0.2424], ["Si", 0.502, 0.0075, 0.5866], ["P", 0.0466, 0.1728, 0.4299], ["O", 0.7001, 0.1748, 0.6697], ["Si", 0.5385, 0.3754, 0.1021], ["O", 0.2136, 0.4225, 0.0185], ["P", 0.8056, 0.9102, 0.1945], ["Si", 0.6751, 0.2804, 0.7496], ["O", 0.2723, 0.8838, 0.1758], ["N", 0.0985, 0.7407, 0.2173], ["Si", 0.8496, 0.581, 0.3381], ["O", 0.263, 0.9755, 0.8108], ["Si", 0.9847, 0.2408, 0.0608], ["O", 0.8853, 0.8452, 0.9435], ["O", 0.1491, 0.5198, 0.1994], ["O", 0.6419, 0.1343, 0.0294], ["Si", 0.4933, 0.5369, 0.9079], ["O", 0.5877, 0.2448, 0.8455], ["Si", 0.4415, 0.79, 0.4473], ["O", 0.6353, 0.9837, 0.5957], ["Si", 0.0826, 0.6384, 0.9026], ["N", 0.4723, 0.4171, 0.2171], ["Si", 0.9999, 0.0621, 0.2273], ["Si", 0.1374, 0.8766, 0.1882], ["O", 0.7789, 0.7167, 0.7983], ["O", 0.1302, 0.7065, 0.5879], ["O", 0.4677, 0.8056, 0.0977], ["N", 0.8984, 0.5858, 0.1959], ["Si", 0.7236, 0.2062, 0.1151], ["Si", 0.5349, 0.1823, 0.9559], ["O", 0.8272, 0.4429, 0.0372], ["O", 0.3722, 0.2697, 0.3612], ["O", 0.207, 0.3335, 0.82], ["O", 0.4828, 0.5291, 0.6075], ["O", 0.7435, 0.7854, 0.495], ["Si", 0.8952, 0.3659, 0.4635], ["O", 0.4497, 0.0165, 0.71], ["O", 0.3822, 0.3299, 0.5754], ["N", 0.9121, 0.7092, 0.364], ["O", 0.7987, 0.9058, 0.3261], ["O", 0.879, 0.5254, 0.7417], ["O", 0.1173, 0.1339, 0.7556], ["O", 0.8052, 0.3041, 0.3839], ["Si", 0.0924, 0.2574, 0.8127], ["Si", 0.8521, 0.8226, 0.4236], ["Si", 0.6734, 0.6682, 0.4889], ["N", 0.0164, 0.5543, 0.0058], ["O", 0.0132, 0.295, 0.469], ["O", 0.8534, 0.0175, 0.6437], ["O", 0.3823, 0.4652, 0.8695], ["O", 0.4758, 0.1265, 0.5218], ["O", 0.4498, 0.9063, 0.5159], ["Si", 0.8193, 0.6403, 0.6942], ["Si", 0.7386, 0.0715, 0.5933], ["O", 0.3955, 0.4763, 0.4079], ["Si", 0.2247, 0.6468, 0.5123], ["Si", 0.959, 0.7153, 0.2294], ["O", 0.8168, 0.6509, 0.0063], ["O", 0.1023, 0.7588, 0.9644], ["O", 0.0315, 0.6923, 0.7876], ["O", 0.3151, 0.6725, 0.2111], ["O", 0.3292, 0.7309, 0.4946], ["N", 0.0629, 0.9099, 0.6752], ["O", 0.8848, 0.0109, 0.1687], ["O", 0.6245, 0.3779, 0.6689], ["O", 0.8509, 0.2167, 0.0665], ["O", 0.4614, 0.6659, 0.9333], ["O", 0.5508, 0.4813, 0.0163], ["Si", 0.1308, 0.998, 0.7787], ["Si", 0.1912, 0.6351, 0.255], ["P", 0.4503, 0.378, 0.3352], ["Si", 0.5997, 0.5117, 0.6747], ["O", 0.0334, 0.2394, 0.9337], ["O", 0.0517, 0.9708, 0.8839], ["O", 0.8506, 0.3731, 0.59], ["O", 0.1794, 0.6152, 0.3889], ["N", 0.9458, 0.1346, 0.3404], ["O", 0.0079, 0.335, 0.7381], ["O", 0.9457, 0.8982, 0.4846], ["Si", 0.3992, 0.9902, 0.8331], ["Si", 0.0195, 0.8695, 0.9662], ["O", 0.885, 0.8086, 0.1622], ["O", 0.7943, 0.3257, 0.7985], ["Si", 0.5125, 0.7869, 0.9696], ["Si", 0.1025, 0.4613, 0.0868], ["Si", 0.0361, 0.7601, 0.669], ["Si", 0.4426, 0.2488, 0.4816], ["O", 0.44, 0.092, 0.9156], ["O", 0.9168, 0.487, 0.4087], ["O", 0.0847, 0.9665, 0.2781], ["O", 0.7195, 0.5912, 0.3818]]}, "structure_after_r2scan": {"lattice_angstrom": [[11.536, -0.002, -0.08], [-0.002, 11.952, 0.077], [-0.08, 0.077, 12.103]], "sites_fractional": [["O", 0.5371, 0.3091, 0.4163], ["Si", 0.8915, 0.3925, 0.7172], ["O", 0.0571, 0.1447, 0.1362], ["O", 0.6608, 0.3275, 0.1333], ["Si", 0.3824, 0.7938, 0.2009], ["O", 0.0352, 0.3561, 0.1181], ["Si", 0.8068, 0.1755, 0.3548], ["O", 0.4446, 0.8251, 0.3167], ["O", 0.6864, 0.925, 0.1434], ["P", 0.8829, 0.5506, 0.0629], ["O", 0.5923, 0.5374, 0.8085], ["O", 0.4518, 0.8802, 0.8947], ["N", 0.6978, 0.6022, 0.6184], ["O", 0.9083, 0.7203, 0.6282], ["O", 0.2571, 0.5271, 0.5632], ["O", 0.0681, 0.9216, 0.0784], ["O", 0.1707, 0.1467, 0.4045], ["O", 0.7574, 0.1109, 0.4616], ["Si", 0.9685, 0.9807, 0.5872], ["Si", 0.7812, 0.7541, 0.9274], ["O", 0.0171, 0.1021, 0.5452], ["O", 0.6531, 0.7948, 0.9586], ["O", 0.5411, 0.6991, 0.4701], ["O", 0.1862, 0.5593, 0.857], ["O", 0.4698, 0.2806, 0.0237], ["Si", 0.2546, 0.4435, 0.8909], ["Si", 0.3779, 0.4633, 0.5428], ["O", 0.733, 0.1568, 0.2433], ["Si", 0.4888, 0.0039, 0.5841], ["P", 0.0517, 0.1679, 0.4364], ["O", 0.6945, 0.1758, 0.6624], ["Si", 0.5335, 0.3758, 0.1014], ["O", 0.2252, 0.4297, 0.0206], ["P", 0.7992, 0.9171, 0.1965], ["Si", 0.675, 0.2792, 0.7434], ["O", 0.2783, 0.8831, 0.1749], ["N", 0.0966, 0.7423, 0.2108], ["Si", 0.8529, 0.582, 0.339], ["O", 0.2631, 0.9745, 0.8116], ["Si", 0.9921, 0.2408, 0.0618], ["O", 0.889, 0.8403, 0.9441], ["O", 0.1539, 0.5208, 0.1996], ["O", 0.643, 0.1399, 0.0295], ["Si", 0.4996, 0.5385, 0.9082], ["O", 0.5903, 0.2448, 0.8417], ["Si", 0.4388, 0.7882, 0.4456], ["O", 0.6267, 0.988, 0.5817], ["Si", 0.0862, 0.64, 0.9037], ["N", 0.4637, 0.4069, 0.2159], ["Si", 0.003, 0.0643, 0.2293], ["Si", 0.1397, 0.8772, 0.1849], ["O", 0.7771, 0.7135, 0.8014], ["O", 0.1289, 0.7065, 0.5888], ["O", 0.4712, 0.7944, 0.0999], ["N", 0.895, 0.5892, 0.1969], ["Si", 0.7245, 0.2098, 0.1168], ["Si", 0.5357, 0.187, 0.9519], ["O", 0.8282, 0.4433, 0.0426], ["O", 0.3493, 0.2772, 0.3622], ["O", 0.2154, 0.329, 0.8301], ["O", 0.4741, 0.5287, 0.6146], ["O", 0.7423, 0.784, 0.4913], ["Si", 0.9058, 0.3682, 0.4621], ["O", 0.4524, 0.0087, 0.711], ["O", 0.3764, 0.3289, 0.5715], ["N", 0.9113, 0.7126, 0.3601], ["O", 0.7978, 0.9098, 0.3258], ["O", 0.8809, 0.5252, 0.7429], ["O", 0.1167, 0.1349, 0.7581], ["O", 0.8107, 0.3068, 0.3859], ["Si", 0.0965, 0.2557, 0.8174], ["Si", 0.8515, 0.824, 0.4209], ["Si", 0.6738, 0.6655, 0.4909], ["N", 0.0199, 0.558, 0.0092], ["O", 0.0251, 0.2934, 0.4662], ["O", 0.845, 0.011, 0.642], ["O", 0.3884, 0.4669, 0.8661], ["O", 0.4467, 0.1197, 0.5213], ["O", 0.4376, 0.8991, 0.5196], ["Si", 0.8181, 0.6404, 0.6981], ["Si", 0.733, 0.0738, 0.5875], ["O", 0.4064, 0.4752, 0.4086], ["Si", 0.2153, 0.6448, 0.5061], ["Si", 0.9531, 0.7199, 0.2264], ["O", 0.8144, 0.6486, 0.007], ["O", 0.1129, 0.7595, 0.9624], ["O", 0.0346, 0.6965, 0.7899], ["O", 0.3183, 0.6735, 0.2226], ["O", 0.3219, 0.7263, 0.4811], ["N", 0.0629, 0.9111, 0.6756], ["O", 0.8846, 0.0141, 0.1705], ["O", 0.6237, 0.3797, 0.6666], ["O", 0.8546, 0.2199, 0.0695], ["O", 0.4659, 0.6674, 0.9278], ["O", 0.5493, 0.4857, 0.0217], ["Si", 0.1289, 0.999, 0.778], ["Si", 0.1883, 0.6367, 0.2563], ["P", 0.4438, 0.3722, 0.3339], ["Si", 0.5972, 0.5119, 0.6777], ["O", 0.0366, 0.2355, 0.9359], ["O", 0.05, 0.9701, 0.8815], ["O", 0.8633, 0.3797, 0.5865], ["O", 0.1622, 0.6169, 0.386], ["N", 0.952, 0.1354, 0.3413], ["O", 0.0166, 0.3387, 0.7419], ["O", 0.9463, 0.8984, 0.4848], ["Si", 0.4019, 0.9907, 0.8337], ["Si", 0.0258, 0.8684, 0.9642], ["O", 0.8737, 0.8126, 0.1618], ["O", 0.7994, 0.3219, 0.7895], ["Si", 0.5131, 0.7862, 0.9726], ["Si", 0.1105, 0.4642, 0.087], ["Si", 0.0374, 0.7616, 0.6713], ["Si", 0.4238, 0.2432, 0.4777], ["O", 0.4414, 0.0949, 0.9102], ["O", 0.9277, 0.4881, 0.4049], ["O", 0.0882, 0.9648, 0.274], ["O", 0.7218, 0.5872, 0.3889]]}, "run_times": ["r²SCAN and HSE06 on the channel's crystal in our DFT code (4 atoms): 11 s on 16 vCPUs (Intel Xeon).", "melt, quench and vibrations of the glass with PET-MAD, 6 runs (118 atoms): 2,451 to 3,202 s each on 4 vCPUs (AMD EPYC).", "r²SCAN relaxation of the glass in our DFT code, 5 runs (118 atoms): 135 to 715 s each on 16 vCPUs (AMD EPYC, Intel Xeon).", "levels of the glass in our DFT code, once with HSE06 and twice with dielectric-dependent PBE0, 5 runs (118 atoms): 357 to 1,189 s each on 16 vCPUs (AMD EPYC, Intel Xeon).", "r²SCAN relaxation of the glass in our DFT code, with no result: 418 s on 16 vCPUs (Intel Xeon).", "melt and quench of the insulator on the channel with PET-MAD, 10 runs (298 atoms): 1,027 to 4,419 s each on 16 vCPUs (AMD EPYC, Intel Xeon).", "r²SCAN relaxation of the stack in our DFT code, 10 runs (388 atoms): 448 to 1,323 s each on 16 vCPUs (AMD EPYC, Intel Xeon)."]}